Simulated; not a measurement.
{"formula": "Ti4SiN3", "space_group": "P6_3/mmc", "property": "optical response and colour of a metal", "method": {"name": "r²SCAN", "program": "dft", "known_error": "In our tests on 21 metals, its reflectance near 633 nm missed the measured one by 4 percentage points in the median, but by 19 to 28 in copper, TiN and AuAl₂, and in an earlier test by 38 in VN."}, "notes": ["The spectrum is that of independent particles, without local fields or spin–orbit coupling. The free electrons' damping isn't calculated, but taken as 0.1 eV. The transitions between bands are smeared by 0.1 eV, and their lifetimes, which would smooth peaks and dips, are left out.", "A reflectance is a flat surface's at normal incidence, and the colour is that of its mirror reflection in daylight. They and ε are means over polarisations. The film is free-standing and has that mean ε, and the sunlight is AM1.5G. The sphere is far smaller than the wavelength, and a value for a range is a mean over photon energy.", "The lowest plasmon is taken as the first energy at which ε₁ rises through zero with an ε₂ under 2, or under 5 if that zero is sharp. The strongest peak of energy loss can lie far higher. Over 8 eV ε₁ often grazes zero, so the plasmon can be many eV wide, and another zero could have counted. Its energy hasn't been tested against measurement."], "values": {"unscreened_plasma_energy_of_free_electrons_eV": 4.32, "least_unscreened_plasma_energy_over_polarisations_eV": 4.26, "polarisation_of_plasmon_and_onset": "none, as they are those of the mean ε", "lowest_plasmon_eV": 14.2, "interband_onset_eV": null, "reflectance_percent": {"450 nm": 54, "550 nm": 71, "633 nm": 68, "650 nm": 68}, "permittivity_at_633_nm": {"ε1": -11, "ε2": 24}, "interband_ε2": {"0.5 eV": 57, "0.75 eV": 51, "1 eV": 41, "1.25 eV": 36, "1.5 eV": 33, "2 eV": 23, "3 eV": 6.8, "5 eV": 8.4}, "plasmonic_quality_−ε1/ε2_at_633_nm": 0.47, "colour_CIELAB": {"L*": 86, "a*": -6, "b*": 12, "C*": 13}, "sunlight_absorbed_by_an_opaque_piece_percent": 35, "daylight_through_a_10_nm_film_percent": 23, "width_of_hyperbolic_range_eV": 0.0, "absorption_of_a_small_sphere_in_water_um2_per_um3": {"400 to 700 nm": 23, "700 to 1350 nm": 4.0}, "mean_interband_ε2_from_800_to_2500_nm": 43}, "structure": {"cell": {"a": 2.99, "c": 22.506}, "sites": [["Ti", "4e", 0, 0, 0.1604], ["Ti", "4f", "1/3", "2/3", 0.0552], ["Si", "2c", "1/3", "2/3", 0.25], ["N", "2a", 0, 0, 0], ["N", "4f", "1/3", "2/3", 0.6088]], "relaxed_in": "r²SCAN", "starting_structure": "a calculated one from the Open Quantum Materials Database"}, "ground_state": {"method": "r²SCAN", "program": "dft", "energy_above_hull_meV_per_atom": 32, "magnetic_order": "none"}, "notes_on_the_results": {"notes": ["The mean ε₁ first rises through zero at 3.35 eV, but with an ε₂ of 6.3 that is too damped to count as a plasmon. The lowest zero that is sharp, or has little loss, is the plasmon at 14.20 eV.", "Up to 8 eV, the mean ε₂ of the transitions between bands has a local peak of 9.6 at 6.7 eV. It is already over 1 at 0.3 eV, the lowest energy that is looked at, so no onset is given. A clear window, in which it stays under 1 just above the plasmon, is looked for only where the plasmon lies under 5 eV.", "At 633 nm, by axis, ε is −7.9 + 28i across c and −18 + 15i along c. Depending on the polarisation, it reflects 64% across c and 76% along c, a contrast of 12 points.", "Between 0.5 and 5 eV, a small sphere of it in water absorbs with its most prominent peak at 3.16 eV, where its cross-section for each volume is 45 μm² per μm³ and ε is −2.5 + 6.9i for the polarisation that absorbs most. The sphere's plasmon needs ε₁ near −3.5 and a small ε₂.", "From 3.05 eV to 3.57 eV, ε₁ is negative for one polarisation and positive for another, and that is the widest of several such stretches. But to count as hyperbolic it has to be larger in size than ε₂ in both, and no such range is 0.05 eV wide. Within that stretch it comes nearest at 3.25 eV, where ε is −1.7 + 6.6i across c and 1.4 + 5.5i along c."]}, "run_times": {"this_property": ["r²SCAN single point with independent-particle optics (16 atoms, 450 k-points, 98 empty bands): 26 min on 4 vCPUs (AMD EPYC)."]}}